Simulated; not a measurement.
{"series": "Core levels after adsorption of Hacac on monoclinic HfO₂(-111)", "what_changes": "how the surface is ended", "about": "These values are gathered from the members' own records, and the series may have further members that aren't given here. A pair of members is compared in the methods that have both. The methods disagree on it if two put it in opposite orders, each by more than any stated margin, and it's otherwise too close to tell if one is within that margin. Signs are counted likewise. A percentage is null where the mean size is within the margin. Agreement between methods doesn't show that they're right.", "quantities": [{"quantity": "O 1s binding energy from the clean face's vacuum level, in eV", "methods_and_checks": ["Plane-wave PAW DFT in VASP 6.6.1, as the difference of total energies with and without a core hole, corrected on a surface for the hole's periodic images. Each functional takes the same structure, which r²SCAN+rVV10 in our DFT code relaxed, mostly from a learned potential's proposal. Each element's binding energies are tied to one measured line, so the functionals' agreement on their size shows little, and it's their changes between members that test them. The runs have a frozen core, and on our test molecules r²SCAN's 2p shifts of Al, Si, P and S were on average 6 to 7% larger than all-electron PySCF's, by up to 0.6 eV, and some metals' were off by as large a share or more. A small shift whose initial- and final-state parts nearly cancel can be off by a larger one. A member with unlike atoms of an element gives the sort that its note names. Unless the quantity names an element, that atom can be of another element from one member to the next, as the one that binds comes first. Outside metals each face has its own zero, its vacuum level, so a change of binding energy between faces includes that of their potentials, and spectra wouldn't show it as it stands. Members can differ in their site and coverage, and their own records have the known errors."], "members": [{"member": "bare monoclinic HfO₂(-111)", "note": "1s of O in Hacac, bonded to C, and to Hf of the surface; its sort is unchecked against measurements", "r²SCAN": 536.63, "HSE06": 536.59, "PBEsol": 536.73}, {"member": "fluorinated monoclinic HfO₂(-111), with 18.3 F per nm²", "note": "1s of O in Hacac, bonded to C, and to Hf of the surface; its sort is unchecked against measurements", "r²SCAN": 539.66, "HSE06": 539.7, "PBEsol": 539.6}, {"member": "hydroxylated monoclinic HfO₂(-111), with 2.3 terminal OH and 2.3 bridging OH per nm²", "note": "1s of O in Hacac, bonded to H and C, and to Hf of the surface; its sort is unchecked against measurements", "r²SCAN": 537.41, "HSE06": 537.4, "PBEsol": 537.43}, {"member": "hydroxylated monoclinic HfO₂(-111), with 2.3 terminal OH, 2.3 bridging OH and 2.3 H₂O per nm²", "note": "1s of O in Hacac, bonded to C, and to Hf of the surface; its sort is unchecked against measurements", "r²SCAN": 537.4, "HSE06": 537.4, "PBEsol": 537.42}]}, {"quantity": "shift from free Hacac's O bonded to C, in eV", "methods_and_checks": ["Plane-wave PAW DFT in VASP 6.6.1, as the difference of total energies with and without a core hole, corrected on a surface for the hole's periodic images. Each functional takes the same structure, which r²SCAN+rVV10 in our DFT code relaxed, mostly from a learned potential's proposal. Each element's binding energies are tied to one measured line, so the functionals' agreement on their size shows little, and it's their changes between members that test them. The runs have a frozen core, and on our test molecules r²SCAN's 2p shifts of Al, Si, P and S were on average 6 to 7% larger than all-electron PySCF's, by up to 0.6 eV, and some metals' were off by as large a share or more. A small shift whose initial- and final-state parts nearly cancel can be off by a larger one. A member with unlike atoms of an element gives the sort that its note names. Unless the quantity names an element, that atom can be of another element from one member to the next, as the one that binds comes first. Outside metals each face has its own zero, its vacuum level, so a change of binding energy between faces includes that of their potentials, and spectra wouldn't show it as it stands. Members can differ in their site and coverage, and their own records have the known errors."], "members": [{"member": "bare monoclinic HfO₂(-111)", "note": "1s of O in Hacac, bonded to C, and to Hf of the surface; counted from free Hacac's O bonded to C; its sort is unchecked against measurements", "r²SCAN": -0.58, "HSE06": -0.6, "PBEsol": -0.6}, {"member": "fluorinated monoclinic HfO₂(-111), with 18.3 F per nm²", "note": "1s of O in Hacac, bonded to C, and to Hf of the surface; counted from free Hacac's O bonded to C; its sort is unchecked against measurements", "r²SCAN": 2.45, "HSE06": 2.51, "PBEsol": 2.27}, {"member": "hydroxylated monoclinic HfO₂(-111), with 2.3 terminal OH and 2.3 bridging OH per nm²", "note": "1s of O in Hacac, bonded to C, and to Hf of the surface; counted from free Hacac's O bonded to C; its sort is unchecked against measurements", "HSE06": -1.11, "PBEsol": -1.05}, {"member": "hydroxylated monoclinic HfO₂(-111), with 2.3 terminal OH, 2.3 bridging OH and 2.3 H₂O per nm²", "note": "1s of O in Hacac, bonded to C, and to Hf of the surface; counted from free Hacac's O bonded to C; its sort is unchecked against measurements", "r²SCAN": 0.19, "HSE06": 0.21}]}, {"quantity": "C 1s binding energy from the clean face's vacuum level, in eV", "methods_and_checks": ["Plane-wave PAW DFT in VASP 6.6.1, as the difference of total energies with and without a core hole, corrected on a surface for the hole's periodic images. Each functional takes the same structure, which r²SCAN+rVV10 in our DFT code relaxed, mostly from a learned potential's proposal. Each element's binding energies are tied to one measured line, so the functionals' agreement on their size shows little, and it's their changes between members that test them. The runs have a frozen core, and on our test molecules r²SCAN's 2p shifts of Al, Si, P and S were on average 6 to 7% larger than all-electron PySCF's, by up to 0.6 eV, and some metals' were off by as large a share or more. A small shift whose initial- and final-state parts nearly cancel can be off by a larger one. A member with unlike atoms of an element gives the sort that its note names. Unless the quantity names an element, that atom can be of another element from one member to the next, as the one that binds comes first. Outside metals each face has its own zero, its vacuum level, so a change of binding energy between faces includes that of their potentials, and spectra wouldn't show it as it stands. Members can differ in their site and coverage, and their own records have the known errors."], "members": [{"member": "bare monoclinic HfO₂(-111)", "note": "1s of C in Hacac, bonded to H and 2 C, and to Hf of the surface; its sort is unchecked against measurements", "r²SCAN": 289.36, "HSE06": 289.43, "PBEsol": 289.48}, {"member": "fluorinated monoclinic HfO₂(-111), with 18.3 F per nm²", "note": "1s of C in Hacac, bonded to O and 2 C; its sort is unchecked against measurements", "r²SCAN": 294.84, "HSE06": 295.1, "PBEsol": 294.67}, {"member": "hydroxylated monoclinic HfO₂(-111), with 2.3 terminal OH and 2.3 bridging OH per nm²", "note": "1s of C in Hacac, bonded to O and 2 C, and to O of the surface; its sort is unchecked against measurements", "r²SCAN": 292.81, "HSE06": 292.96, "PBEsol": 292.82}, {"member": "hydroxylated monoclinic HfO₂(-111), with 2.3 terminal OH, 2.3 bridging OH and 2.3 H₂O per nm²", "note": "1s of C in Hacac, bonded to O and 2 C; its own record has a doubt; its sort is unchecked against measurements. Its energy was slow to settle, probably as electrons drifted into a level that the hole pulls down, so every functional's value may include some or all of that transfer.", "HSE06": 293.17, "PBEsol": 292.68}]}, {"quantity": "shift from free Hacac's C bonded to H and 2 C, in eV", "methods_and_checks": ["Plane-wave PAW DFT in VASP 6.6.1, as the difference of total energies with and without a core hole, corrected on a surface for the hole's periodic images. Each functional takes the same structure, which r²SCAN+rVV10 in our DFT code relaxed, mostly from a learned potential's proposal. Each element's binding energies are tied to one measured line, so the functionals' agreement on their size shows little, and it's their changes between members that test them. The runs have a frozen core, and on our test molecules r²SCAN's 2p shifts of Al, Si, P and S were on average 6 to 7% larger than all-electron PySCF's, by up to 0.6 eV, and some metals' were off by as large a share or more. A small shift whose initial- and final-state parts nearly cancel can be off by a larger one. A member with unlike atoms of an element gives the sort that its note names. Unless the quantity names an element, that atom can be of another element from one member to the next, as the one that binds comes first. Outside metals each face has its own zero, its vacuum level, so a change of binding energy between faces includes that of their potentials, and spectra wouldn't show it as it stands. Members can differ in their site and coverage, and their own records have the known errors."], "members": [{"member": "bare monoclinic HfO₂(-111)", "note": "1s of C in Hacac, bonded to H and 2 C, and to Hf of the surface; counted from free Hacac's C bonded to H and 2 C; its sort is unchecked against measurements", "r²SCAN": -0.78, "HSE06": -0.73, "PBEsol": -0.76}, {"member": "fluorinated monoclinic HfO₂(-111), with 18.3 F per nm²", "note": "1s of C in Hacac, bonded to H and 2 C; counted from free Hacac's C bonded to H and 2 C; its sort is unchecked against measurements", "r²SCAN": 1.83, "HSE06": 1.89, "PBEsol": 1.71}, {"member": "hydroxylated monoclinic HfO₂(-111), with 2.3 terminal OH and 2.3 bridging OH per nm²", "note": "1s of C in Hacac, bonded to H and 2 C; counted from free Hacac's C bonded to H and 2 C; its sort is unchecked against measurements", "r²SCAN": -1.33, "HSE06": -1.3, "PBEsol": -1.29}, {"member": "hydroxylated monoclinic HfO₂(-111), with 2.3 terminal OH, 2.3 bridging OH and 2.3 H₂O per nm²", "note": "1s of C in Hacac, bonded to H and 2 C; counted from free Hacac's C bonded to H and 2 C; its sort is unchecked against measurements", "r²SCAN": 0.23, "HSE06": 0.29, "PBEsol": 0.14}], "agreement": {"margin": 0.1, "all methods": {"on_each_member's_sign": {"agree": 4, "disagree": 0}, "on_each_pair's_order": {"agree": 6, "disagree": 0}}, "HSE06 against r²SCAN": {"on_each_member's_sign": {"agree": 4, "disagree": 0}, "on_each_pair's_order": {"agree": 6, "disagree": 0}, "mean_difference": 0.05, "mean_absolute_difference_as_percent_of_the_mean_size": 4.8, "mean_absolute_difference_in_changes_between_members_as_percent_of_their_mean_size": 1.0}, "PBEsol against r²SCAN": {"on_each_member's_sign": {"agree": 4, "disagree": 0}, "on_each_pair's_order": {"agree": 6, "disagree": 0}, "mean_difference": -0.0375, "mean_absolute_difference_as_percent_of_the_mean_size": 6.5, "mean_absolute_difference_in_changes_between_members_as_percent_of_their_mean_size": 5.6}}}, {"quantity": "shift from free Hacac's O bonded to H and C, in eV", "methods_and_checks": ["Plane-wave PAW DFT in VASP 6.6.1, as the difference of total energies with and without a core hole, corrected on a surface for the hole's periodic images. Each functional takes the same structure, which r²SCAN+rVV10 in our DFT code relaxed, mostly from a learned potential's proposal. Each element's binding energies are tied to one measured line, so the functionals' agreement on their size shows little, and it's their changes between members that test them. The runs have a frozen core, and on our test molecules r²SCAN's 2p shifts of Al, Si, P and S were on average 6 to 7% larger than all-electron PySCF's, by up to 0.6 eV, and some metals' were off by as large a share or more. A small shift whose initial- and final-state parts nearly cancel can be off by a larger one. A member with unlike atoms of an element gives the sort that its note names. Unless the quantity names an element, that atom can be of another element from one member to the next, as the one that binds comes first. Outside metals each face has its own zero, its vacuum level, so a change of binding energy between faces includes that of their potentials, and spectra wouldn't show it as it stands. Members can differ in their site and coverage, and their own records have the known errors."], "members": [{"member": "bare monoclinic HfO₂(-111)", "note": "1s of O in Hacac, bonded to H and C, and to Hf of the surface; counted from free Hacac's O bonded to H and C; its sort is unchecked against measurements", "r²SCAN": -0.7, "HSE06": -0.64, "PBEsol": -0.68}, {"member": "fluorinated monoclinic HfO₂(-111), with 18.3 F per nm²", "note": "1s of O in Hacac, bonded to H and C; counted from free Hacac's O bonded to H and C; its sort is unchecked against measurements", "r²SCAN": 2.22, "HSE06": 2.3, "PBEsol": 2.08}, {"member": "hydroxylated monoclinic HfO₂(-111), with 2.3 terminal OH and 2.3 bridging OH per nm²", "note": "1s of O in Hacac, bonded to H and C, and to Hf of the surface; counted from free Hacac's O bonded to H and C; its sort is unchecked against measurements", "r²SCAN": -1.28, "HSE06": -1.26, "PBEsol": -1.29}, {"member": "hydroxylated monoclinic HfO₂(-111), with 2.3 terminal OH, 2.3 bridging OH and 2.3 H₂O per nm²", "note": "1s of O in Hacac, bonded to H and C; counted from free Hacac's O bonded to H and C; its sort is unchecked against measurements", "r²SCAN": 0.49, "HSE06": 0.53, "PBEsol": 0.38}], "agreement": {"margin": 0.1, "all methods": {"on_each_member's_sign": {"agree": 4, "disagree": 0}, "on_each_pair's_order": {"agree": 6, "disagree": 0}}, "HSE06 against r²SCAN": {"on_each_member's_sign": {"agree": 4, "disagree": 0}, "on_each_pair's_order": {"agree": 6, "disagree": 0}, "mean_difference": 0.05, "mean_absolute_difference_as_percent_of_the_mean_size": 4.3, "mean_absolute_difference_in_changes_between_members_as_percent_of_their_mean_size": 1.7}, "PBEsol against r²SCAN": {"on_each_member's_sign": {"agree": 4, "disagree": 0}, "on_each_pair's_order": {"agree": 6, "disagree": 0}, "mean_difference": -0.06, "mean_absolute_difference_as_percent_of_the_mean_size": 6.0, "mean_absolute_difference_in_changes_between_members_as_percent_of_their_mean_size": 5.0}}}, {"quantity": "shift from free Hacac's C bonded to O and 2 C, in eV", "methods_and_checks": ["Plane-wave PAW DFT in VASP 6.6.1, as the difference of total energies with and without a core hole, corrected on a surface for the hole's periodic images. Each functional takes the same structure, which r²SCAN+rVV10 in our DFT code relaxed, mostly from a learned potential's proposal. Each element's binding energies are tied to one measured line, so the functionals' agreement on their size shows little, and it's their changes between members that test them. The runs have a frozen core, and on our test molecules r²SCAN's 2p shifts of Al, Si, P and S were on average 6 to 7% larger than all-electron PySCF's, by up to 0.6 eV, and some metals' were off by as large a share or more. A small shift whose initial- and final-state parts nearly cancel can be off by a larger one. A member with unlike atoms of an element gives the sort that its note names. Unless the quantity names an element, that atom can be of another element from one member to the next, as the one that binds comes first. Outside metals each face has its own zero, its vacuum level, so a change of binding energy between faces includes that of their potentials, and spectra wouldn't show it as it stands. Members can differ in their site and coverage, and their own records have the known errors."], "members": [{"member": "bare monoclinic HfO₂(-111)", "note": "1s of C in Hacac, bonded to O and 2 C, and to O of the surface; counted from free Hacac's C bonded to O and 2 C (the one at 292.87 eV in r²SCAN, 1.31, 1.38 and 1.49 Å from its heavy neighbours); its sort is unchecked against measurements", "r²SCAN": 0.57, "HSE06": 0.58, "PBEsol": 0.57}, {"member": "fluorinated monoclinic HfO₂(-111), with 18.3 F per nm²", "note": "1s of C in Hacac, bonded to O and 2 C; counted from free Hacac's C bonded to O and 2 C (the mean of 2 such atoms, at 292.87 eV in r²SCAN); its sort is unchecked against measurements", "r²SCAN": 1.97, "HSE06": 2.05, "PBEsol": 1.82}, {"member": "hydroxylated monoclinic HfO₂(-111), with 2.3 terminal OH and 2.3 bridging OH per nm²", "note": "1s of C in Hacac, bonded to O and 2 C, and to O of the surface; counted from free Hacac's C bonded to O and 2 C (the one at 292.87 eV in r²SCAN, 1.31, 1.38 and 1.49 Å from its heavy neighbours); its sort is unchecked against measurements", "r²SCAN": -0.06, "HSE06": -0.05, "PBEsol": -0.05}, {"member": "hydroxylated monoclinic HfO₂(-111), with 2.3 terminal OH, 2.3 bridging OH and 2.3 H₂O per nm²", "note": "1s of C in Hacac, bonded to O and 2 C; counted from free Hacac's C bonded to O and 2 C (the mean of 2 such atoms, at 292.87 eV in r²SCAN); its own record has a doubt; its sort is unchecked against measurements. Its energy was slow to settle, probably as electrons drifted into a level that the hole pulls down, so every functional's value may include some or all of that transfer.", "HSE06": 0.12, "PBEsol": -0.18}]}, {"quantity": "shift from free Hacac's C bonded to 3 H and C, in eV", "methods_and_checks": ["Plane-wave PAW DFT in VASP 6.6.1, as the difference of total energies with and without a core hole, corrected on a surface for the hole's periodic images. Each functional takes the same structure, which r²SCAN+rVV10 in our DFT code relaxed, mostly from a learned potential's proposal. Each element's binding energies are tied to one measured line, so the functionals' agreement on their size shows little, and it's their changes between members that test them. The runs have a frozen core, and on our test molecules r²SCAN's 2p shifts of Al, Si, P and S were on average 6 to 7% larger than all-electron PySCF's, by up to 0.6 eV, and some metals' were off by as large a share or more. A small shift whose initial- and final-state parts nearly cancel can be off by a larger one. A member with unlike atoms of an element gives the sort that its note names. Unless the quantity names an element, that atom can be of another element from one member to the next, as the one that binds comes first. Outside metals each face has its own zero, its vacuum level, so a change of binding energy between faces includes that of their potentials, and spectra wouldn't show it as it stands. Members can differ in their site and coverage, and their own records have the known errors."], "members": [{"member": "bare monoclinic HfO₂(-111)", "note": "1s of C in Hacac, bonded to 3 H and C; counted from free Hacac's C bonded to 3 H and C (the one at 290.88 eV in r²SCAN, 1.50 Å from its heavy neighbour); its sort is unchecked against measurements. Of its like atoms that share a line, only the one with the hole gives the shift. They differ in the gas, so a step to another member can include a change of atom.", "r²SCAN": -0.88, "HSE06": -0.9, "PBEsol": -0.92}, {"member": "fluorinated monoclinic HfO₂(-111), with 18.3 F per nm²", "note": "1s of C in Hacac, bonded to 3 H and C; counted from free Hacac's C bonded to 3 H and C (the one at 290.88 eV in r²SCAN, 1.50 Å from its heavy neighbour); its sort is unchecked against measurements. Of its like atoms that share a line, only the one with the hole gives the shift. They differ in the gas, so a step to another member can include a change of atom.", "r²SCAN": 1.45, "HSE06": 1.49, "PBEsol": 1.33}, {"member": "hydroxylated monoclinic HfO₂(-111), with 2.3 terminal OH and 2.3 bridging OH per nm²", "note": "1s of C in Hacac, bonded to 3 H and C; counted from free Hacac's C bonded to 3 H and C (the one at 291.21 eV in r²SCAN, 1.49 Å from its heavy neighbour); its sort is unchecked against measurements. Of its like atoms that share a line, only the one with the hole gives the shift. They differ in the gas, so a step to another member can include a change of atom.", "r²SCAN": -1.56, "HSE06": -1.57, "PBEsol": -1.55}, {"member": "hydroxylated monoclinic HfO₂(-111), with 2.3 terminal OH, 2.3 bridging OH and 2.3 H₂O per nm²", "note": "1s of C in Hacac, bonded to 3 H and C; the mean of 1 at -0.50 and 1 at 0.25 in r²SCAN; counted from free Hacac's C bonded to 3 H and C (the one at 290.88 eV in r²SCAN, 1.50 Å from its heavy neighbour) and free Hacac's C bonded to 3 H and C (the one at 291.21 eV in r²SCAN, 1.49 Å from its heavy neighbour); its sort is unchecked against measurements", "r²SCAN": -0.13, "PBEsol": -0.21}]}, {"quantity": "shift from the substrate's own line, of a surface atom that the species has changed, in eV", "methods_and_checks": ["Plane-wave PAW DFT in VASP 6.6.1, as the difference of total energies with and without a core hole, corrected on a surface for the hole's periodic images. Each functional takes the same structure, which r²SCAN+rVV10 in our DFT code relaxed, mostly from a learned potential's proposal. Each element's binding energies are tied to one measured line, so the functionals' agreement on their size shows little, and it's their changes between members that test them. The runs have a frozen core, and on our test molecules r²SCAN's 2p shifts of Al, Si, P and S were on average 6 to 7% larger than all-electron PySCF's, by up to 0.6 eV, and some metals' were off by as large a share or more. A small shift whose initial- and final-state parts nearly cancel can be off by a larger one. A member with unlike atoms of an element gives the sort that its note names. Unless the quantity names an element, that atom can be of another element from one member to the next, as the one that binds comes first. Outside metals each face has its own zero, its vacuum level, so a change of binding energy between faces includes that of their potentials, and spectra wouldn't show it as it stands. Members can differ in their site and coverage, and their own records have the known errors."], "members": [{"member": "bare monoclinic HfO₂(-111)", "note": "4f7/2 of surface Hf bonded to 6 O, and to O of the species; its sort is unchecked against measurements", "r²SCAN": 0.06, "PBEsol": 0.04}, {"member": "fluorinated monoclinic HfO₂(-111), with 18.3 F per nm²", "note": "4f7/2 of surface Hf bonded to 5 F and O, and to O of the species; its sort is unchecked against measurements", "r²SCAN": 1.84, "HSE06": 1.93, "PBEsol": 1.76}, {"member": "hydroxylated monoclinic HfO₂(-111), with 2.3 terminal OH and 2.3 bridging OH per nm²", "note": "4f7/2 of surface Hf bonded to 6 O, and to O of the species; its sort is unchecked against measurements", "r²SCAN": 0.03, "HSE06": 0.04, "PBEsol": 0.03}, {"member": "hydroxylated monoclinic HfO₂(-111), with 2.3 terminal OH, 2.3 bridging OH and 2.3 H₂O per nm²", "note": "4f7/2 of surface Hf bonded to 6 O, and to O of the species; its sort is unchecked against measurements", "r²SCAN": 0.27, "HSE06": 0.3, "PBEsol": 0.26}]}]}